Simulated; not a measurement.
{"formula": "CeYCu2O2Se2", "space_group": "P4mm", "property": "Bader charges", "method": {"name": "r²SCAN, with Bader's analysis of the density", "program": "our DFT code", "known_error": "In our tests on over 100 crystals, our DFT code's and VASP's mean charges of an element differed by 0.01 e in the median, and by about 0.3 e at most, in perchlorates, where our DFT code's match a calculation with all the electrons."}, "notes": ["A Bader charge is not an oxidation state: in a salt it's usually smaller, and in an alloy it also counts how the atoms share the space.", "Our own script averages the atoms' charges, and gives any maximum of the density on a bond between two like atoms of a non-metal or metalloid to those atoms.", "The remaining notes are on the crystal's structure and ground state.", "r²SCAN leaves the 4f electron of trivalent Ce at the Fermi level, which can make an insulator a metal. A partly filled 4f shell has several states in r²SCAN, and a calculation can end in one that is up to 0.1 eV per atom above the lowest.", "Beside the open 4f shell of trivalent Ce, Eu or Yb, the gap in r²SCAN usually opens at the 4f levels, and was 4 to 8 times too narrow in our tests on five oxides.", "r²SCAN can choose the wrong magnetic order, or give one to a crystal that really has none."], "caution": "The crystal's structure or ground state is in some doubt; see the notes after the results.", "values": {"mean_charges_e": {"Ce": 2.0, "Y": 2.16, "Cu": 0.35, "O": -1.37, "Se": -1.06}, "mean_basin_volumes_Å3": {"Ce": 18.3, "Y": 13.8, "Cu": 13.4, "O": 12.7, "Se": 26.0}}, "structure": {"cell": {"a": 3.944, "c": 8.763}, "sites": [["Ce", "1a", 0, 0, 0], ["Y", "1b", 0.5, 0.5, 0.2669], ["Cu", "2c", 0.5, 0, 0.6339], ["O", "2c", 0.5, 0, 0.1444], ["Se", "1a", 0, 0, 0.4589], ["Se", "1b", 0.5, 0.5, 0.81]], "relaxed_in": "r²SCAN", "starting_structure": "a calculated one from the Open Quantum Materials Database"}, "ground_state": {"method": "r²SCAN", "program": "our DFT code", "energy_above_hull_meV_per_atom": null, "magnetic_order": "ferromagnetic", "kind_of_order_is_decided_in_this_method": false}, "notes_on_the_results": {"notes": ["The remaining notes are on the crystal's structure and ground state.", "The magnetic order is undecided, since the states that were compared may fill their orbitals differently.", "An order of the f orbitals shifts atoms by up to 0.02 Å, which is averaged out in the structure that is given.", "The f electrons can settle in several states here, and a plain start needn't reach the lowest. So after a first relaxation and search of the magnetic orders, our DFT code searched for it, on coarse settings and with no symmetry imposed. The r²SCAN structure and order were then found again, starting from that search's orbitals, which may have less symmetry than the structure that is given. A lower state may still exist, as in a larger cell. The crystal isn't compared with competing phases, since their orbitals weren't searched in that way."]}, "run_times": {"this_property": ["Our DFT code, r²SCAN single point with Bader charges (8 atoms, 294 k-points, spin-polarised): 14 min on 4 vCPUs (Intel Xeon)."]}}